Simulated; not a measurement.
{"material": "Sn(100) on Ta-ended Ta₂AlC(0001) (211 MAX structure)", "family": "metal films on conducting carbides and nitrides", "design": {"metal": "Sn(100)", "substrate": "Ta2AlC(0001):Ta"}, "interface": "Sn(100) on Ta-ended Ta₂AlC(0001) (211 MAX structure)", "metal_structure": "β-tin", "model": "A clean film on a clean face, at 0 K. It is strained to a common cell with at least six of its atoms to a layer, and never to a smaller one or a multiple of that, even where the two lattices match, so it usually meets the face at many different sites. The work of adhesion is the work to part them, or twice the metal's surface energy if that is less. The contact angle follows from it by the Young–Dupré equation.", "method": "r²SCAN+rVV10 with PAW at 450 eV, in the DFT code. The learned potential PET-MAD searched for the face's reconstruction and the film's placing, and DFT relaxed the lowest that it found, with the ceramic's lower half held and the film's outer layers rigid. There is no dipole correction. Each material's crystal and surface energy, and an insulator's band edges, were calculated once beforehand, and aren't among this design's timed runs.", "check_against_measurements": {"summary": "The work of adhesion was compared with published wetting, mostly read at second hand (Samsonov 1980, Xiao 1996, Nicholas 1998, Frage 2002, and others). Nearly all is of liquid drops, whose works were divided by 0.78, the median ratio of the liquids' measured tensions to the calculated surface energies. Only six pairs on these crystals were scored, too few for a verdict. Changes between Ag, Cu, Co and Ni on TiN were 0.89 J/m² off, against 1.68 for predicting none. The one change of substrate was 2.7 J/m² off, against a single doubtful angle for Co on ZrN, so the least change is supported only for a change of metal. On TiN and TiC, Ag, Cu, Co and Sn came out 0.5 to 1.2 J/m² too high. Pairs that reacted in the laboratory or were disputed were left out, though some are allowed here, such as Co on TiC. The angle was not scored, and the height is unchecked. Those six are all on the rock salt structure. Two that were found later, Cu on Mo₂C and Ag on Ti₂SnC, were missed by 0.1 and 0.2 J/m². The second was calculated to wet fully, so its value is just twice silver's surface energy. The other structures are unchecked, as are films of Sb, Bi and compounds.", "properties": {"work of adhesion": {"bar": "missed, with an error in a change of 1.30 J/m² where at most 0.45 was allowed, on 4 independent changes where 8 were needed", "least_change_taken_as_resolved": "1.5 J/m²"}}}, "known_limit": "The work to part is the strained film's, while the metal's surface energy is the unstrained one. The contact angle, the cap on the work of adhesion and any interface energy therefore mix the two, and may be biased where the strain changes the film's area by over 5%, as it does in this cell. The size of that bias wasn't calculated.", "warnings": ["This face's ending names its highest atoms, or an ionic crystal's highest cation, which needn't make up its whole outer plane."], "caution": "Some of these results are doubtful; see the notes after them.", "work_of_adhesion_J_per_m2": 1.19, "work_to_part_J_per_m2": 3.28, "work_to_part_before_sides_relax_J_per_m2": 3.55, "work_to_part_by_PET_MAD_J_per_m2": 2.77, "given_back_as_sides_relax_J_per_m2": {"film": 0.23, "ceramic": 0.04}, "contact_angle_degrees": 0, "metal_surface_energy_J_per_m2": 0.59, "ceramic_surface_energy_mean_of_both_faces_J_per_m2": 2.78, "first_layer_above_highest_ceramic_atom_angstrom": 2.35, "first_layer_to_nearest_ceramic_atom": {"Sn–Al": {"least_angstrom": 7.24, "mean_angstrom": 7.29, "film_atoms": 10, "film_atoms_near_the_least": 10, "near_means_within_angstrom": 0.35}, "Sn–Ta": {"least_angstrom": 2.83, "mean_angstrom": 2.88, "film_atoms": 10, "film_atoms_near_the_least": 10, "near_means_within_angstrom": 0.35}, "Sn–C": {"least_angstrom": 3.67, "mean_angstrom": 3.81, "film_atoms": 10, "film_atoms_near_the_least": 10, "near_means_within_angstrom": 0.35}}, "in_the_top_angstrom_of_a_cell_of_the_bare_face": "1 Ta", "area_angstrom2": 97.9, "film_principal_strains": [0.0461, 0.0108], "angle_as_laid_between_film_shortest_in_plane_bond_and_face_shortest_repeat_degrees": 14.6, "k_mesh": [4, 2, 1], "crystals": ["Ta₂AlC is indexed in P63/mmc, with a = 3.069 Å, c = 13.909 Å, as DFT relaxed it. It started from the Materials Project's entry mp-1025441, which PET-MAD relaxed first."], "structure_relaxed_by_PET_MAD": {"cell_angstrom": [[-6.137, 0.0, 0.0], [0.0, -15.945, 0.0], [0.0, 0.0, 33.879]], "elements": ["Al", "Al", "Al", "Al", "Al", "Al", "Al", "Al", "Al", "Al", "Al", "Al", "Ta", "Ta", "Ta", "Ta", "Ta", "Ta", "Ta", "Ta", "Ta", "Ta", "Ta", "Ta", "C", "C", "C", "C", "C", "C", "C", "C", "C", "C", "C", "C", "Ta", "Ta", "Ta", "Ta", "Ta", "Ta", "Ta", "Ta", "Ta", "Ta", "Ta", "Ta", "Al", "Al", "Al", "Al", "Al", "Al", "Al", "Al", "Al", "Al", "Al", "Al", "Ta", "Ta", "Ta", "Ta", "Ta", "Ta", "Ta", "Ta", "Ta", "Ta", "Ta", "Ta", "C", "C", "C", "C", "C", "C", "C", "C", "C", "C", "C", "C", "Ta", "Ta", "Ta", "Ta", "Ta", "Ta", "Ta", "Ta", "Ta", "Ta", "Ta", "Ta", "Sn", "Sn", "Sn", "Sn", "Sn", "Sn", "Sn", "Sn", "Sn", "Sn", "Sn", "Sn", "Sn", "Sn", "Sn", "Sn", "Sn", "Sn", "Sn", "Sn", "Sn", "Sn", "Sn", "Sn", "Sn", "Sn", "Sn", "Sn", "Sn", "Sn", "Sn", "Sn", "Sn", "Sn", "Sn", "Sn", "Sn", "Sn", "Sn", "Sn"], "positions_angstrom": [[-4.606, -11.515, 5.5], [-1.537, -11.515, 5.5], [-3.071, -8.857, 5.5], [-4.606, -6.2, 5.5], [-0.003, -8.857, 5.5], [-1.537, -6.2, 5.5], [-3.071, -3.542, 5.5], [-4.606, -0.884, 5.5], [-0.003, -3.542, 5.5], [-1.537, -0.884, 5.5], [-3.071, -14.172, 5.5], [-0.003, -14.172, 5.5], [-3.074, -12.399, 7.719], [-0.006, -12.399, 7.719], [-1.54, -9.741, 7.719], [-3.074, -7.084, 7.719], [-4.609, -9.741, 7.719], [-0.006, -7.084, 7.719], [-1.54, -4.426, 7.719], [-3.074, -1.768, 7.719], [-4.609, -4.426, 7.719], [-0.006, -1.768, 7.719], [-1.54, -15.056, 7.719], [-4.609, -15.056, 7.719], [-4.606, -13.286, 8.976], [-1.537, -13.286, 8.976], [-3.072, -10.629, 8.976], [-4.606, -7.971, 8.976], [-0.003, -10.629, 8.976], [-1.537, -7.971, 8.976], [-3.072, -5.314, 8.976], [-4.606, -2.656, 8.976], [-0.003, -5.314, 8.976], [-1.537, -2.656, 8.976], [-3.072, -15.944, 8.976], [-0.003, -15.944, 8.976], [-4.603, -11.516, 10.237], [-1.534, -11.516, 10.237], [-3.069, -8.858, 10.237], [-4.603, -6.201, 10.237], [0.0, -8.858, 10.237], [-1.534, -6.201, 10.237], [-3.069, -3.543, 10.237], [-4.603, -0.886, 10.237], [0.0, -3.543, 10.237], [-1.534, -0.886, 10.237], [-3.069, -14.174, 10.237], [0.0, -14.174, 10.237], [-3.077, -12.412, 12.501], [-0.008, -12.413, 12.501], [-1.542, -9.769, 12.489], [-3.077, -7.102, 12.475], [-4.611, -9.772, 12.491], [-0.005, -7.103, 12.476], [-1.541, -4.427, 12.474], [-3.076, -1.75, 12.485], [-4.61, -4.427, 12.475], [-0.006, -1.75, 12.485], [-1.542, -15.04, 12.5], [-4.61, -15.041, 12.501], [-4.612, -11.542, 14.766], [-1.541, -11.53, 14.758], [-3.079, -8.863, 14.714], [-4.608, -6.205, 14.701], [-6.143, -8.864, 14.715], [-1.54, -6.211, 14.694], [-3.074, -3.536, 14.697], [-4.608, -0.872, 14.733], [-6.143, -3.536, 14.696], [-1.539, -0.872, 14.732], [-3.069, -14.168, 14.775], [-6.148, -14.168, 14.775], [-4.61, -13.301, 16.067], [-1.541, -13.292, 16.055], [-3.075, -10.622, 16.014], [-4.609, -7.963, 15.958], [-6.143, -10.626, 16.02], [-1.543, -7.953, 15.952], [-3.072, -5.316, 15.939], [-4.61, -2.661, 15.944], [-6.139, -5.319, 15.936], [-1.541, -2.662, 15.969], [-3.069, -0.018, 16.025], [-6.139, -0.016, 16.026], [-3.068, -12.379, 17.326], [-6.158, -12.387, 17.331], [-1.544, -9.702, 17.22], [-3.079, -7.074, 17.26], [-4.612, -9.72, 17.237], [-6.142, -7.078, 17.258], [-1.532, -4.451, 17.19], [-3.083, -1.805, 17.243], [-4.608, -4.423, 17.227], [-6.143, -1.801, 17.243], [-1.532, -15.083, 17.305], [-4.6, -15.066, 17.27], [-7.72, -1.219, 19.63], [-9.17, -5.028, 19.692], [-7.718, -8.047, 19.694], [-7.735, -11.213, 19.687], [-9.202, -14.274, 19.739], [-4.65, -2.153, 19.721], [-6.143, -5.113, 19.713], [-4.648, -8.112, 19.72], [-4.671, -11.371, 19.742], [-6.08, -14.362, 19.762], [-4.8, -0.286, 22.572], [-4.825, -3.478, 22.507], [-4.777, -6.636, 22.545], [-4.778, -9.853, 22.534], [-4.833, -13.081, 22.621], [-7.85, -0.68, 22.512], [-7.906, -3.848, 22.507], [-7.83, -7.009, 22.577], [-7.841, -10.279, 22.548], [-7.914, -13.483, 22.521], [-7.894, -1.621, 25.446], [-7.894, -4.81, 25.446], [-7.894, -7.999, 25.446], [-7.894, -11.188, 25.446], [-7.894, -14.377, 25.446], [-4.826, -2.418, 25.446], [-4.826, -5.608, 25.446], [-4.826, -8.796, 25.446], [-4.826, -11.986, 25.446], [-4.826, -15.175, 25.446], [-4.826, -0.027, 28.379], [-4.826, -3.216, 28.379], [-4.826, -6.405, 28.379], [-4.826, -9.594, 28.379], [-4.826, -12.783, 28.379], [-7.894, -0.824, 28.379], [-7.894, -4.013, 28.379], [-7.894, -7.202, 28.379], [-7.894, -10.391, 28.379], [-7.894, -13.58, 28.379]]}, "structure_relaxed_by_DFT": {"cell_angstrom": [[-6.137, 0.0, 0.0], [0.0, -15.945, 0.0], [0.0, 0.0, 33.879]], "elements": ["Al", "Al", "Al", "Al", "Al", "Al", "Al", "Al", "Al", "Al", "Al", "Al", "Ta", "Ta", "Ta", "Ta", "Ta", "Ta", "Ta", "Ta", "Ta", "Ta", "Ta", "Ta", "C", "C", "C", "C", "C", "C", "C", "C", "C", "C", "C", "C", "Ta", "Ta", "Ta", "Ta", "Ta", "Ta", "Ta", "Ta", "Ta", "Ta", "Ta", "Ta", "Al", "Al", "Al", "Al", "Al", "Al", "Al", "Al", "Al", "Al", "Al", "Al", "Ta", "Ta", "Ta", "Ta", "Ta", "Ta", "Ta", "Ta", "Ta", "Ta", "Ta", "Ta", "C", "C", "C", "C", "C", "C", "C", "C", "C", "C", "C", "C", "Ta", "Ta", "Ta", "Ta", "Ta", "Ta", "Ta", "Ta", "Ta", "Ta", "Ta", "Ta", "Sn", "Sn", "Sn", "Sn", "Sn", "Sn", "Sn", "Sn", "Sn", "Sn", "Sn", "Sn", "Sn", "Sn", "Sn", "Sn", "Sn", "Sn", "Sn", "Sn", "Sn", "Sn", "Sn", "Sn", "Sn", "Sn", "Sn", "Sn", "Sn", "Sn", "Sn", "Sn", "Sn", "Sn", "Sn", "Sn", "Sn", "Sn", "Sn", "Sn"], "positions_angstrom": [[-4.606, -11.515, 5.5], [-1.537, -11.515, 5.5], [-3.071, -8.857, 5.5], [-4.606, -6.2, 5.5], [-0.003, -8.857, 5.5], [-1.537, -6.2, 5.5], [-3.071, -3.542, 5.5], [-4.606, -0.884, 5.5], [-0.003, -3.542, 5.5], [-1.537, -0.884, 5.5], [-3.071, -14.172, 5.5], [-0.003, -14.172, 5.5], [-3.074, -12.399, 7.719], [-0.006, -12.399, 7.719], [-1.54, -9.741, 7.719], [-3.074, -7.084, 7.719], [-4.609, -9.741, 7.719], [-0.006, -7.084, 7.719], [-1.54, -4.426, 7.719], [-3.074, -1.768, 7.719], [-4.609, -4.426, 7.719], [-0.006, -1.768, 7.719], [-1.54, -15.056, 7.719], [-4.609, -15.056, 7.719], [-4.606, -13.286, 8.976], [-1.537, -13.286, 8.976], [-3.072, -10.629, 8.976], [-4.606, -7.971, 8.976], [-0.003, -10.629, 8.976], [-1.537, -7.971, 8.976], [-3.072, -5.314, 8.976], [-4.606, -2.656, 8.976], [-0.003, -5.314, 8.976], [-1.537, -2.656, 8.976], [-3.072, -15.944, 8.976], [-0.003, -15.944, 8.976], [-4.603, -11.516, 10.237], [-1.534, -11.516, 10.237], [-3.069, -8.858, 10.237], [-4.603, -6.201, 10.237], [0.0, -8.858, 10.237], [-1.534, -6.201, 10.237], [-3.069, -3.543, 10.237], [-4.603, -0.886, 10.237], [0.0, -3.543, 10.237], [-1.534, -0.886, 10.237], [-3.069, -14.174, 10.237], [0.0, -14.174, 10.237], [-3.062, -12.41, 12.461], [0.007, -12.412, 12.461], [-1.526, -9.758, 12.458], [-3.06, -7.093, 12.452], [-4.597, -9.763, 12.459], [0.014, -7.095, 12.454], [-1.524, -4.439, 12.45], [-3.057, -1.777, 12.451], [-4.593, -4.442, 12.451], [0.009, -1.777, 12.451], [-1.526, -15.06, 12.459], [-4.594, -15.06, 12.46], [-4.592, -11.538, 14.693], [-1.522, -11.532, 14.692], [-3.058, -8.865, 14.667], [-4.581, -6.211, 14.682], [-6.123, -8.868, 14.672], [-1.515, -6.211, 14.671], [-3.05, -3.556, 14.664], [-4.583, -0.89, 14.668], [-6.116, -3.555, 14.662], [-1.515, -0.891, 14.676], [-3.049, -14.177, 14.695], [-6.125, -14.177, 14.695], [-4.59, -13.303, 15.973], [-1.52, -13.309, 15.973], [-3.051, -10.637, 15.941], [-4.583, -7.98, 15.934], [-6.129, -10.645, 15.949], [-1.526, -7.964, 15.925], [-3.039, -5.327, 15.934], [-4.589, -2.68, 15.91], [-6.108, -5.334, 15.924], [-1.517, -2.678, 15.919], [-3.041, -0.028, 15.935], [-6.11, -0.019, 15.936], [-3.047, -12.399, 17.22], [-6.135, -12.41, 17.229], [-1.524, -9.721, 17.151], [-3.054, -7.098, 17.222], [-4.589, -9.756, 17.152], [-6.114, -7.108, 17.205], [-1.49, -4.455, 17.149], [-3.064, -1.813, 17.164], [-4.573, -4.444, 17.188], [-6.118, -1.794, 17.164], [-1.504, -15.107, 17.2], [-4.563, -15.081, 17.163], [-7.726, -1.353, 19.532], [-9.028, -4.936, 19.604], [-7.749, -8.086, 19.592], [-7.731, -11.289, 19.559], [-9.087, -14.316, 19.554], [-4.662, -2.241, 19.567], [-5.997, -5.233, 19.587], [-4.677, -8.252, 19.596], [-4.674, -11.459, 19.58], [-5.991, -14.589, 19.605], [-5.024, -0.019, 22.294], [-5.187, -3.205, 22.34], [-4.874, -6.297, 22.271], [-4.933, -9.572, 22.34], [-4.939, -12.822, 22.36], [-8.055, -0.55, 22.35], [-8.29, -3.751, 22.31], [-7.895, -6.923, 22.38], [-8.002, -10.173, 22.337], [-8.055, -13.408, 22.277], [-7.987, -1.541, 25.238], [-7.987, -4.73, 25.238], [-7.987, -7.919, 25.238], [-7.987, -11.108, 25.238], [-7.987, -14.297, 25.238], [-4.918, -2.338, 25.238], [-4.918, -5.527, 25.238], [-4.918, -8.716, 25.238], [-4.918, -11.905, 25.238], [-4.918, -15.094, 25.238], [-4.918, 0.054, 28.171], [-4.918, -3.136, 28.171], [-4.918, -6.324, 28.171], [-4.918, -9.514, 28.171], [-4.918, -12.703, 28.171], [-7.987, -0.744, 28.171], [-7.987, -3.933, 28.171], [-7.987, -7.122, 28.171], [-7.987, -10.311, 28.171], [-7.987, -13.5, 28.171]]}, "work_of_adhesion_is_capped": "The calculated work to part is larger than the metal's own work of cohesion, so the work of adhesion is the latter. The work to part is the interface's, and a margin of under about 0.1 J/m² doesn't settle which would break first.", "notes_on_the_results": {"warnings": ["The first layer's atoms have moved sideways against one another by 0.7 Å in rms, so that layer has turned or rearranged under the rest of the film, and the results are for that structure. In PET-MAD this placing takes 2.77 J/m² to part, against a median of 2.77 for all 16."]}, "run_times": ["search of a film's placings with PET-MAD (136 atoms): 56 s on 16 vCPUs (Intel Xeon).", "r²SCAN+rVV10 relaxation of a slab, 5 runs (40 to 136 atoms): 35 to 396 s each on 16 vCPUs (AMD EPYC)."]}